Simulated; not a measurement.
{"material": "amorphous SiO₂/largely crystalline HfO₂ with an oxide layer of 75% Ge and 25% Dy", "family": "dipole layers between amorphous silica and largely crystalline hafnia", "design": {"dopant": "Dy", "codopant": "Ge", "share": 75}, "added_cations_1e14_per_cm2": {"Dy": 1.81, "Ge": 5.44}, "method": "Learned potentials made this structure. NEP89 quenched the two films, and PET-MAD relaxed them, and then, with every mass set to 25 u, melted the middle of the stack at 5000 K, held it at 3200 K for 4.5 ps, cooled it to 1400 K in 9 ps and then to 100 K, and relaxed it. r²SCAN in our DFT code at 500 eV (PAW, Γ point, dipole correction) then relaxed it for up to 12 steps, towards 0.12 eV/Å. Atoms tagged 0 stayed where the potentials put them, and those tagged 2 moved as one body. The undoped stacks' and crystalline oxides' values were calculated beforehand in our DFT code, with the same PAW files. A threshold shift is the vacuum step of a blank, which is the same stack with a layer of HfO₂, less this stack's. The learned potential is poor for open 4f shells, so it melted Y in place of Dy, and only the DFT relaxation tells the two apart. There Dy is trivalent, with its 4f electrons held in the core, so their levels are left out of the gap.", "check_against_measurements": "This method missed its check: for six elements, differences between mean shifts were 0.32 V off, where 0.25 was allowed and predicting no change gives 0.44. That supports a large change's direction, and not its size. The other quantities are unchecked. Measured with Dy alone, in other stacks: about −0.25 V from a 1 nm cap, of which an unknown share reached the interface (Van Elshocht et al., Journal of Vacuum Science and Technology B 27, 209, 2009). No measured shift was compared for Ge.", "limits": "There is no silicon channel, gate metal or fixed charge, and the layer was put at the interface by hand. The potentials have no explicit long-range electrostatics. PET-MAD's energies favour large dipoles more than r²SCAN's do, so it probably exaggerates differences between layers. The slab's free faces can set its gap. The melt's height is fixed by an assumed volume for each oxide, which the added thickness mostly repeats.", "note": "This is one small glass. Its step scatters from glass to glass by 0.6 to 1.2 V, depending on the layer, so only the mean of many is a prediction. A state's shares are as our DFT code divides it among the atoms, and another division would give other shares.", "caution": "Some of these results are doubtful; see the notes after them.", "zero_of_the_shifts": "The blank only adds HfO₂ to HfO₂, which should shift nothing, yet its vacuum step lies 0.26 ± 0.05 V from that of the stack with no layer, for an unknown cause. So the zero of these shifts is unsure by about that much, and those from the blank were mostly more negative than the measured ones. This layer's mean shift is negative from the blank and positive from the stack with no layer, so the calculation doesn't show which way it moves a threshold.", "threshold_shift_of_all_cells_V": {"mean": -0.14, "standard_error": 0.072, "cells": 127, "mean_from_the_stack_with_no_layer": 0.128}, "r2SCAN": {"vacuum_step_hafnia_less_silica_eV": -0.305, "slab_gap_eV": 3.444, "highest_filled_state_shares": {"O": 0.95, "Si": 0.0, "Hf": 0.03, "Ge": 0.01, "Dy": 0.01}, "lowest_empty_state_shares": {"O": 0.61, "Si": 0.08, "Hf": 0.02, "Ge": 0.25, "Dy": 0.03}, "threshold_shift_V": -1.335, "largest_force_left_eV_per_angstrom": 0.063, "dopants": {"Dy": {"effective_coordination_number": 4.41, "oxygen_bond_angstrom": 2.234, "share_of_its_oxygens_on_Si": 0.27, "share_of_its_oxygens_on_Hf": 0.45}, "Ge": {"effective_coordination_number": 4.43, "oxygen_bond_angstrom": 1.8, "share_of_its_oxygens_on_Si": 0.17, "share_of_its_oxygens_on_Hf": 0.61}}, "Si_O_Si_bridges": 44, "oxygens_on_one_Si": 8, "O_O_bonds": 0}, "HSE06_on_that_structure": {"vacuum_step_hafnia_less_silica_eV": -0.366, "slab_gap_eV": 4.548}, "structure_from_the_learned_potentials": {"cell_angstrom": [10.5, 10.5, 29.0], "elements": "O O Si O Si O Si O O O O Si O Si O O Si O O O O O O Si O O O O Si O O O Si Si Si O O Si O O Si O Si O O Si Si O O Si O Si Si O Si Si O O O O O O O O O O O Si O O Si Si O O Hf Hf O O O Hf Hf O O O O Hf Hf O Hf O Hf Hf O O O O O O O Hf Hf O O O O O O O O O Hf Hf O O O Hf Hf O O Hf O Hf O O O O Hf O Hf Hf O Hf Hf O O O O O Hf O Hf O O O Ge Ge O O Ge O O O O O Ge Ge Ge O O O Dy O O O O Dy O", "tags": "00001100111011010101000000110000100001011011001110101111010001100100101011122122111212212221211121221111211112211212122221222111222112221212122111111111111111111111111", "positions_angstrom": [[2.664, 7.051, 7.507], [5.564, 3.476, 7.978], [6.219, 0.589, 7.008], [2.446, 10.055, 8.918], [4.001, 4.412, 11.721], [5.935, 0.569, 10.612], [6.163, 3.412, 6.477], [1.375, 8.033, 5.474], [8.256, 10.278, 10.106], [6.594, 6.763, 10.113], [9.59, 8.84, 11.752], [8.824, 4.387, 7.296], [4.731, 5.869, 11.848], [8.723, 3.53, 14.724], [7.292, 1.156, 8.12], [10.491, 6.585, 12.377], [5.41, 6.345, 5.984], [4.004, 7.21, 9.801], [6.736, 7.254, 5.675], [0.296, 10.465, 10.072], [0.376, 8.959, 7.725], [8.032, 5.595, 7.975], [9.531, 3.603, 8.536], [0.558, 3.048, 8.558], [3.46, 4.846, 8.556], [6.916, 9.828, 6.273], [4.318, 3.455, 13.033], [7.958, 2.309, 10.617], [0.179, 8.973, 6.127], [4.008, 6.889, 5.29], [3.392, 2.081, 8.578], [5.607, 4.732, 5.66], [1.268, 3.274, 11.535], [7.649, 8.38, 6.466], [3.836, 6.4, 8.434], [9.908, 4.815, 6.155], [5.872, 1.86, 6.011], [9.544, 10.27, 11.054], [5.21, 6.528, 7.583], [0.989, 7.992, 10.132], [8.859, 2.504, 11.984], [7.77, 8.082, 8.076], [5.21, 7.143, 10.885], [9.175, 6.83, 10.021], [9.162, 8.438, 5.828], [3.307, 0.58, 7.956], [7.871, 6.806, 9.069], [4.288, 0.472, 12.644], [8.028, 3.034, 13.246], [0.934, 4.253, 6.049], [10.196, 3.454, 11.88], [4.21, 3.451, 8.842], [7.298, 1.028, 9.791], [8.782, 10.27, 15.277], [1.035, 9.32, 9.166], [5.584, 10.192, 11.972], [0.987, 2.714, 5.428], [4.533, 3.556, 10.446], [1.383, 4.032, 7.579], [1.86, 5.415, 5.416], [4.829, 0.07, 7.704], [1.26, 2.926, 9.974], [6.773, 10.19, 13.09], [2.594, 0.757, 6.501], [7.766, 3.491, 6.496], [9.195, 5.072, 14.612], [0.278, 0.039, 5.62], [2.464, 6.873, 5.887], [5.267, 8.608, 11.614], [0.528, 1.597, 7.809], [10.233, 7.478, 11.081], [1.073, 1.298, 6.28], [5.037, 10.48, 20.034], [4.636, 3.136, 16.24], [8.738, 5.167, 19.53], [2.494, 8.674, 23.289], [1.024, 8.677, 21.896], [2.549, 1.58, 17.732], [8.995, 8.686, 21.689], [2.496, 1.672, 23.289], [8.839, 8.637, 19.574], [1.762, 8.621, 18.132], [2.359, 6.675, 19.491], [1.349, 10.426, 23.71], [9.942, 7.4, 16.445], [2.496, 5.17, 23.287], [10.412, 3.424, 22.174], [3.725, 10.295, 15.907], [7.749, 5.176, 23.273], [3.794, 6.923, 23.659], [5.158, 6.925, 22.184], [3.708, 1.632, 19.575], [3.792, 10.424, 23.664], [0.028, 1.996, 18.256], [9.705, 9.524, 17.894], [10.105, 7.011, 19.814], [8.995, 1.675, 21.691], [7.691, 3.356, 19.442], [1.027, 5.173, 21.89], [5.156, 10.425, 22.186], [3.517, 4.977, 19.562], [10.261, 10.454, 20.055], [4.725, 8.695, 18.013], [2.764, 1.809, 14.82], [3.741, 8.679, 21.703], [2.499, 10.436, 19.766], [2.172, 4.617, 17.894], [10.127, 3.508, 20.128], [7.583, 3.362, 15.888], [6.271, 8.676, 21.89], [5.16, 3.424, 22.183], [9.771, 6.942, 14.264], [7.563, 1.44, 17.89], [6.273, 1.673, 21.897], [7.586, 6.848, 19.961], [10.414, 6.925, 22.172], [3.278, 8.516, 19.56], [9.046, 6.928, 23.642], [6.603, 10.423, 23.708], [7.748, 8.676, 23.275], [8.999, 5.177, 21.688], [6.184, 6.852, 18.531], [1.348, 3.425, 23.71], [9.044, 10.428, 23.652], [3.745, 1.672, 21.703], [7.274, 8.546, 18.169], [1.013, 0.078, 18.332], [4.846, 3.368, 19.969], [7.75, 1.674, 23.279], [10.41, 10.428, 22.176], [3.793, 3.42, 23.659], [6.369, 10.361, 18.463], [8.86, 1.673, 19.54], [6.273, 5.176, 21.889], [6.604, 3.428, 23.704], [1.351, 6.922, 23.705], [4.838, 6.953, 20.058], [9.043, 3.426, 23.644], [1.007, 6.623, 17.76], [3.745, 5.171, 21.703], [6.586, 3.251, 17.551], [1.027, 1.676, 21.894], [6.605, 6.927, 23.703], [5.04, 1.393, 17.888], [3.48, 1.91, 13.226], [0.857, 3.541, 18.716], [9.983, 2.536, 14.867], [1.864, 1.992, 12.415], [10.054, 9.184, 16.123], [4.636, 7.237, 15.665], [7.297, 5.262, 17.948], [10.246, 4.93, 18.126], [6.262, 9.594, 15.869], [7.963, 7.786, 14.176], [3.769, 1.552, 16.433], [7.436, 9.403, 14.547], [4.662, 8.857, 16.189], [2.261, 3.221, 19.856], [1.878, 6.395, 16.055], [9.525, 0.958, 12.211], [3.647, 5.28, 16.087], [0.8, 10.498, 16.275], [0.189, 8.807, 14.428], [4.718, 5.402, 17.967], [7.721, 10.435, 19.917], [0.46, 0.813, 14.323], [2.348, 4.489, 11.734]]}, "structure_after_r2SCAN": {"cell_angstrom": [10.5, 10.5, 29.0], "elements": "O O Si O Si O Si O O O O Si O Si O O Si O O O O O O Si O O O O Si O O O Si Si Si O O Si O O Si O Si O O Si Si O O Si O Si Si O Si Si O O O O O O O O O O O Si O O Si Si O O Hf Hf O O O Hf Hf O O O O Hf Hf O Hf O Hf Hf O O O O O O O Hf Hf O O O O O O O O O Hf Hf O O O Hf Hf O O Hf O Hf O O O O Hf O Hf Hf O Hf Hf O O O O O Hf O Hf O O O Ge Ge O O Ge O O O O O Ge Ge Ge O O O Dy O O O O Dy O", "tags": "00001100111011010101000000110000100001011011001110101111010001100100101011122122111212212221211121221111211112211212122221222111222112221212122111111111111111111111111", "positions_angstrom": [[2.664, 7.051, 7.507], [5.564, 3.476, 7.978], [6.219, 0.589, 7.008], [2.446, 10.055, 8.918], [4.013, 4.405, 11.715], [5.994, 0.503, 10.544], [6.163, 3.412, 6.477], [1.375, 8.033, 5.474], [8.285, 10.162, 10.04], [6.619, 6.742, 10.102], [9.646, 8.699, 11.679], [8.824, 4.387, 7.296], [4.766, 5.841, 11.826], [8.809, 3.244, 14.605], [7.292, 1.156, 8.12], [10.599, 6.345, 12.158], [5.41, 6.345, 5.984], [4.021, 7.198, 9.798], [6.736, 7.254, 5.675], [0.317, 10.395, 10.056], [0.376, 8.959, 7.725], [8.032, 5.595, 7.975], [9.531, 3.603, 8.536], [0.558, 3.048, 8.558], [3.46, 4.846, 8.556], [6.916, 9.828, 6.273], [4.305, 3.48, 13.062], [8.067, 2.206, 10.54], [0.179, 8.973, 6.127], [4.008, 6.889, 5.29], [3.392, 2.081, 8.578], [5.607, 4.732, 5.66], [1.325, 3.23, 11.503], [7.649, 8.38, 6.466], [3.836, 6.4, 8.434], [9.908, 4.815, 6.155], [5.872, 1.86, 6.011], [9.559, 10.135, 11.005], [5.21, 6.528, 7.583], [1.068, 7.922, 10.062], [8.939, 2.36, 11.921], [7.77, 8.082, 8.076], [5.234, 7.115, 10.876], [9.226, 6.79, 9.922], [9.162, 8.438, 5.828], [3.307, 0.58, 7.956], [7.879, 6.8, 9.055], [4.455, 0.466, 12.582], [8.052, 2.846, 13.144], [0.934, 4.253, 6.049], [10.256, 3.331, 11.855], [4.21, 3.451, 8.842], [7.359, 0.947, 9.755], [9.056, 9.968, 14.994], [1.069, 9.276, 9.15], [5.697, 10.13, 11.912], [0.987, 2.714, 5.428], [4.534, 3.528, 10.448], [1.383, 4.032, 7.579], [1.86, 5.415, 5.416], [4.829, 0.07, 7.704], [1.305, 2.935, 9.936], [6.966, 10.041, 12.925], [2.594, 0.757, 6.501], [7.766, 3.491, 6.496], [9.292, 4.776, 14.489], [0.278, 0.039, 5.62], [2.464, 6.873, 5.887], [5.287, 8.569, 11.593], [0.528, 1.597, 7.809], [10.313, 7.365, 10.981], [1.073, 1.298, 6.28], [5.367, 10.0, 19.627], [4.844, 2.704, 15.921], [9.07, 4.715, 19.15], [2.856, 8.208, 22.874], [1.386, 8.211, 21.48], [2.826, 1.11, 17.428], [9.356, 8.219, 21.273], [2.858, 1.206, 22.873], [9.146, 8.174, 19.178], [2.056, 8.176, 17.755], [2.685, 6.211, 19.077], [1.71, 9.96, 23.294], [10.21, 7.026, 16.181], [2.857, 4.704, 22.871], [10.774, 2.958, 21.758], [3.974, 9.925, 15.462], [8.111, 4.71, 22.858], [4.155, 6.457, 23.244], [5.52, 6.459, 21.768], [4.022, 1.147, 19.194], [4.154, 9.958, 23.249], [0.338, 1.543, 17.862], [9.961, 9.191, 17.534], [10.449, 6.559, 19.384], [9.357, 1.209, 21.276], [8.036, 2.896, 19.152], [1.389, 4.707, 21.475], [5.518, 9.958, 21.771], [3.844, 4.529, 19.125], [10.597, 10.003, 19.673], [4.988, 8.246, 17.603], [2.825, 1.538, 14.666], [4.103, 8.212, 21.288], [2.822, 9.961, 19.414], [2.49, 4.156, 17.487], [10.484, 3.061, 19.723], [7.682, 3.001, 15.722], [6.632, 8.21, 21.475], [5.521, 2.958, 21.768], [9.912, 6.598, 14.066], [7.812, 1.024, 17.571], [6.634, 1.207, 21.481], [7.923, 6.421, 19.587], [10.776, 6.459, 21.757], [3.593, 8.057, 19.174], [9.407, 6.462, 23.226], [6.964, 9.957, 23.293], [8.109, 8.21, 22.86], [9.36, 4.711, 21.273], [6.51, 6.409, 18.152], [1.71, 2.959, 23.295], [9.406, 9.962, 23.236], [4.106, 1.206, 21.287], [7.592, 8.073, 17.752], [1.338, -0.375, 17.986], [5.236, 2.912, 19.419], [8.112, 1.208, 22.864], [10.772, 9.962, 21.761], [4.154, 2.954, 23.244], [6.686, 9.891, 18.042], [9.181, 1.192, 19.141], [6.634, 4.71, 21.474], [6.965, 2.962, 23.289], [1.713, 6.456, 23.289], [5.16, 6.488, 19.652], [9.405, 2.96, 23.229], [1.305, 6.167, 17.384], [4.106, 4.705, 21.288], [6.75, 2.811, 17.419], [1.388, 1.21, 21.479], [6.966, 6.461, 23.288], [5.306, 0.893, 17.499], [3.572, 1.853, 13.134], [1.188, 3.083, 18.314], [10.086, 2.264, 14.674], [1.987, 1.929, 12.278], [10.336, 8.822, 15.804], [4.83, 6.896, 15.164], [7.576, 4.789, 17.674], [10.554, 4.472, 17.723], [6.505, 9.257, 15.635], [8.131, 7.509, 13.938], [4.012, 1.135, 16.109], [7.672, 9.147, 14.305], [4.88, 8.472, 15.799], [2.613, 2.781, 19.469], [2.115, 5.922, 15.644], [9.578, 0.817, 12.146], [3.936, 4.862, 15.619], [1.113, 10.096, 15.931], [0.39, 8.41, 14.132], [5.008, 5.02, 17.507], [8.046, 9.947, 19.512], [0.613, 0.587, 14.12], [2.365, 4.475, 11.712]]}, "notes_on_the_results": {"known_limit": "Where our DFT code holds a lanthanide's 4f shell in the core, it uses pslibrary's PAW files with an added f projector. That projector was set by agreement with VASP, so a repeat in VASP isn't wholly independent. "}, "run_times": ["melt and quench of 2 cells with the learned potential PET-MAD, 64 runs (167 atoms): 2,056 to 4,812 s each on 4 vCPUs (AMD EPYC, Intel Xeon).", "r²SCAN relaxation in our DFT code, 127 runs (167 atoms): 103 to 2,742 s each on 16 vCPUs (AMD EPYC, Intel Xeon).", "HSE06 single point in our DFT code, 4 runs (167 atoms): 572 to 2,752 s each on 16 vCPUs (AMD EPYC, Intel Xeon)."]}